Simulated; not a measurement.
{"material": "CdPSe₃ on BiTeBr", "family": "stacked monolayers of unlike semiconductors", "design": {"first": "BiTeBr", "second": "CdPSe3"}, "what": "The band offsets of one monolayer on another. The barrier for an electron is the second sheet's conduction edge less the first's, and for a hole the first's valence edge less the second's. Where a sheet's two faces are of different elements, the one named last faces the other sheet. A polar sheet's free structure may be given either way up. No sheet's stability was tested. Structures are Cartesian, in Å.", "method": "The programs are VASP 6.6.1 (our patched build r9) and our DFT code, both without spin polarisation. Each free sheet is relaxed in r²SCAN+rVV10 in VASP, within its structure type, after a rough relaxation in PBEsol. Its band edges against the vacuum are from HSE06 in VASP, plus a shift by spin–orbit coupling. Its r²SCAN edges, which are given for comparison, are also VASP's, without the coupling. For BiTeBr, the spin–orbit shift is the difference between HSE06's bands with and without the coupling, in our DFT code. That sheet's bands are then interpolated onto a finer k-mesh, with the help of r²SCAN's bands with the coupling, also from our DFT code. The rise in the vacuum level across BiTeBr is from HSE06 in VASP, plus what the coupling adds to it in our DFT code's HSE06. For CdPSe₃, the spin–orbit shift is from r²SCAN in VASP. A slightly strained common cell gives the spacing, the binding and the dipole that joining makes, which is added to the offsets. The stack is relaxed in r²SCAN+rVV10 in VASP, with no dipole correction. Its binding and dipole are from single points in r²SCAN+rVV10 in our DFT code, with a dipole correction and without spin–orbit coupling. The common cell stands for a twisted or incommensurate stack, on which the spacing and binding depend. The sheets' mixing of states and screening of each other are left out, as are excitons, and an alloy is one ordered cell. The check against measurements used only VASP, with spin–orbit shifts from r²SCAN, so the steps in our DFT code are untested against measurement.", "check_against_measurements": {"summary": "No barrier for electrons was scored against a measurement in this family. Five between dichalcogenides of Mo, W or Pt were missed by 0.07 eV on average (Baranowski 2017, Li 2021, Catanzaro 2023, Zhao 2024, Zhang 2025). The one that was found for another sheet, from MoS₂ into BN, is converted from two measurements for holes that disagree (Xing 2020, Huberich 2026), and the calculation is 1.3 eV under their mean. The barrier for holes failed its check, mostly through doubtful measurements that it missed by up to 2.8 eV, as from WSe₂ into SnS₂ (Zribi 2019). It was 0.4 to 0.5 eV too small into BN from three dichalcogenides (Ulstrup 2019, Sushko 2020, Magorrian 2022), and 0.4 too large from MoSe₂ into PbI₂ (Xiao 2020). From WS₂ into GaS it is 0.97 eV, against 0.58 for stoichiometric GaS and 0.92 for a sulphur-poor film (Lu 2021). The least change below is a guess from those misses. No binding energy was checked.", "properties": {"barrier for electrons": {"bar": "unchecked", "least_change_taken_as_resolved": "0.6 eV"}}, "failed": {"barrier for holes": "an error in a change of 1.12 eV, against a bar of 0.35 and 1.07 for predicting no change, mostly through three doubtful measurements among nine"}}, "first": {"name": "BiTeBr", "formula": "BiTeBr", "structure_type": "octahedra, like CdI₂", "edges_against_the_facing_vacuum_eV": {"r2SCAN": {"valence": -6.791, "conduction": -4.794}, "HSE06": {"valence": -7.059, "conduction": -4.787}, "HSE06_with_spin_orbit_shift": {"valence": -6.918, "conduction": -5.692}}, "edges_in_this_cell's_zone": ["0.24 Å⁻¹ from Γ", "Γ"], "gap_eV": 1.226, "least_direct_gap_eV": 1.325, "vacuum_rise_from_far_to_facing_side_eV": 1.069, "before_relaxing": {"symbols": ["Br", "Bi", "Te"], "cell": [[4.0326, 0.0, 0.0], [-2.0163, 3.492334, 0.0], [0.0, 0.0, 17.483081]], "positions": [[0.0, 2.328223, 7.0], [0.0, 0.0, 8.591157], [2.0163, 1.164111, 10.483081]]}, "relaxed": {"symbols": ["Br", "Bi", "Te"], "cell": [[4.280194, 0.0, 0.0], [-2.140097, 3.706757, 0.0], [0.0, 0.0, 17.579722]], "positions": [[-0.0, 2.471171, 7.0], [-0.0, 0.0, 8.828595], [2.140097, 1.235586, 10.579722]]}}, "second": {"name": "CdPSe3", "formula": "CdPSe3", "structure_type": "a honeycomb of cations around pairs of P, like FePS₃", "edges_against_the_facing_vacuum_eV": {"r2SCAN": {"valence": -5.884, "conduction": -4.01}, "HSE06": {"valence": -6.225, "conduction": -3.851}, "HSE06_with_spin_orbit_shift": {"valence": -6.217, "conduction": -3.848}}, "edges_in_this_cell's_zone": ["K", "Γ"], "gap_eV": 2.368, "least_direct_gap_eV": 2.608, "vacuum_rise_from_far_to_facing_side_eV": 0.0, "before_relaxing": {"symbols": ["Cd", "Cd", "Se", "Se", "Se", "Se", "Se", "Se", "P", "P"], "cell": [[6.65399, 0.0, 0.0], [-3.326995, 5.762524, 0.0], [0.0, 0.0, 17.541777]], "positions": [[0.0, 0.0, 8.876897], [3.326995, 1.920841, 8.66488], [-1.003358, 1.968342, 7.0], [1.120682, 2.036079, 10.541777], [-1.120682, 5.647286, 7.0], [-2.124039, 3.773946, 10.541777], [1.003358, 5.715023, 10.541777], [2.124039, 3.90942, 7.0], [0.0, 3.841683, 7.637101], [0.0, 3.841683, 9.904676]]}, "relaxed": {"symbols": ["Cd", "Cd", "Se", "Se", "Se", "Se", "Se", "Se", "P", "P"], "cell": [[6.523914, 1e-06, 0.0], [-3.261958, 5.649875, 0.0], [0.0, 0.0, 17.546954]], "positions": [[0.0, 0.0, 8.832811], [3.261957, 1.883292, 8.714143], [-1.013118, 1.935481, 7.0], [1.079222, 1.973647, 10.546954], [-1.079223, 5.559521, 7.0], [-2.09234, 3.728418, 10.546954], [1.013117, 5.597686, 10.546954], [2.09234, 3.804749, 7.0], [-0.0, 3.766584, 7.644017], [-0.0, 3.766584, 9.902937]]}}, "alignment": "type II, with electrons in BiTeBr and holes in CdPSe₃, 0.54 eV apart", "barriers_from_first_into_second_eV": {"electron": 1.826, "hole": -0.684}, "stack": {"principal_strains": [[0.0081, 0.0081], [-0.0079, -0.0079]], "spacing_A": 3.482, "rigid_binding_meV_per_A2": 10.47, "rise_of_second_sheet_by_the_dipole_eV": -0.017, "before_relaxing": {"symbols": ["Br", "Bi", "Te", "Br", "Bi", "Te", "Br", "Bi", "Te", "Br", "Bi", "Te", "Br", "Bi", "Te", "Br", "Bi", "Te", "Br", "Bi", "Te", "Br", "Bi", "Te", "Br", "Bi", "Te", "Cd", "Cd", "Se", "Se", "Se", "Se", "Se", "Se", "P", "P", "Cd", "Cd", "Se", "Se", "Se", "Se", "Se", "Se", "P", "P", "Cd", "Cd", "Se", "Se", "Se", "Se", "Se", "Se", "P", "P", "Cd", "Cd", "Se", "Se", "Se", "Se", "Se", "Se", "P", "P"], "cell": [[12.94462, 0.0, 0.0], [-6.47231, 11.21037, 0.0], [0.0, 0.0, 24.438676]], "positions": [[-0.0, 2.491193, 10.579722], [0.0, 0.0, 8.751127], [2.157437, 1.245597, 7.0], [-2.157437, 6.227983, 10.579722], [-2.157437, 3.73679, 8.751127], [-0.0, 4.982387, 7.0], [-4.314873, 9.964773, 10.579722], [-4.314873, 7.47358, 8.751127], [-2.157437, 8.719177, 7.0], [4.314873, 2.491193, 10.579722], [4.314873, 0.0, 8.751127], [6.47231, 1.245597, 7.0], [2.157437, 6.227983, 10.579722], [2.157437, 3.73679, 8.751127], [4.314873, 4.982387, 7.0], [-0.0, 9.964773, 10.579722], [-0.0, 7.47358, 8.751127], [2.157437, 8.719177, 7.0], [8.629747, 2.491193, 10.579722], [8.629747, 0.0, 8.751127], [10.787183, 1.245597, 7.0], [6.47231, 6.227983, 10.579722], [6.47231, 3.73679, 8.751127], [8.629747, 4.982387, 7.0], [4.314873, 9.964773, 10.579722], [4.314873, 7.47358, 8.751127], [6.47231, 8.719177, 7.0], [-2.926155, 5.775185, 15.605865], [10.018465, 2.038395, 15.724533], [-0.760686, 5.685545, 17.438676], [-1.76579, 3.868926, 13.891722], [2.38579, 3.944653, 17.438676], [1.315104, 5.723408, 13.891722], [1.380685, 2.128035, 13.891722], [-0.695105, 2.090171, 17.438676], [0.31, 3.906789, 16.794659], [0.31, 3.906789, 14.535739], [3.546155, 5.775185, 15.605865], [3.546155, 2.038395, 15.724533], [5.711624, 5.685545, 17.438676], [4.70652, 3.868926, 13.891722], [8.8581, 3.944653, 17.438676], [7.787414, 5.723408, 13.891722], [7.852995, 2.128035, 13.891722], [5.777205, 2.090171, 17.438676], [6.78231, 3.906789, 16.794659], [6.78231, 3.906789, 14.535739], [0.31, 0.17, 15.605865], [6.782309, 7.64358, 15.724533], [-3.996841, 11.29073, 17.438676], [-5.001945, 9.474111, 13.891722], [-0.850365, 9.549838, 17.438676], [-1.921051, 11.328593, 13.891722], [-1.85547, 7.73322, 13.891722], [-3.93126, 7.695356, 17.438676], [-2.926155, 9.511974, 16.794659], [-2.926155, 9.511974, 14.535739], [6.78231, 0.17, 15.605865], [0.309999, 7.64358, 15.724533], [2.475469, 11.29073, 17.438676], [1.470365, 9.474111, 13.891722], [5.621945, 9.549838, 17.438676], [4.551259, 11.328593, 13.891722], [4.61684, 7.73322, 13.891722], [2.54105, 7.695356, 17.438676], [3.546155, 9.511974, 16.794659], [3.546155, 9.511974, 14.535739]]}, "relaxed": {"symbols": ["Br", "Bi", "Te", "Br", "Bi", "Te", "Br", "Bi", "Te", "Br", "Bi", "Te", "Br", "Bi", "Te", "Br", "Bi", "Te", "Br", "Bi", "Te", "Br", "Bi", "Te", "Br", "Bi", "Te", "Cd", "Cd", "Se", "Se", "Se", "Se", "Se", "Se", "P", "P", "Cd", "Cd", "Se", "Se", "Se", "Se", "Se", "Se", "P", "P", "Cd", "Cd", "Se", "Se", "Se", "Se", "Se", "Se", "P", "P", "Cd", "Cd", "Se", "Se", "Se", "Se", "Se", "Se", "P", "P"], "cell": [[12.94462, 0.0, 0.0], [-6.47231, 11.21037, 0.0], [0.0, 0.0, 24.601754]], "positions": [[-0.010076, 2.494129, 10.550747], [-0.000123, 0.000639, 8.732697], [2.155539, 1.246775, 7.0004], [-2.158987, 6.2184, 10.555887], [10.788239, 3.735953, 8.741682], [0.00322, 4.984406, 7.000956], [-4.30122, 9.973126, 10.536053], [-4.31437, 7.47341, 8.733784], [-2.156955, 8.716508, 7.001066], [4.310982, 2.479797, 10.553703], [4.314417, 5.6e-05, 8.741792], [6.475054, 1.247823, 7.000767], [2.171173, 6.236943, 10.542106], [2.157823, 3.735393, 8.734197], [4.315445, 4.979234, 7.000867], [-0.00811, 9.967503, 10.556216], [0.000233, 7.47444, 8.735728], [2.154845, 8.7198, 7.000669], [8.645128, 2.4966, 10.538298], [8.630669, -0.00108, 8.734308], [10.787451, 1.243006, 7.000129], [6.461715, 6.23397, 10.553056], [6.471788, 3.737397, 8.733015], [8.627294, 4.982942, 7.000946], [4.312262, 9.953328, 10.548678], [4.315274, 7.474153, 8.742157], [6.475701, 8.720889, 7.0], [-2.926011, 5.774466, 15.75541], [10.019788, 2.038856, 15.869475], [-0.765854, 5.694903, 17.597981], [-1.77727, 3.869038, 14.020563], [2.395372, 3.943497, 17.600088], [1.315039, 5.729411, 14.035365], [1.395229, 2.117981, 14.033945], [-0.703443, 2.080559, 17.600849], [0.308849, 3.905168, 16.948448], [0.306385, 3.902519, 14.682738], [3.546384, 5.775974, 15.756031], [3.546162, 2.038257, 15.867731], [5.708719, 5.698013, 17.600155], [4.697853, 3.881378, 14.030027], [8.86906, 3.94178, 17.601402], [7.806033, 5.725992, 14.032313], [7.846536, 2.110777, 14.045292], [5.766924, 2.083035, 17.599148], [6.782147, 3.907714, 16.950411], [6.781464, 3.908404, 14.686587], [0.308537, 0.1709, 15.75909], [6.781318, 7.642493, 15.869879], [2.473109, 0.091025, 17.600908], [-5.022902, 9.468284, 14.051447], [-0.83832, 9.549105, 17.598355], [4.552906, 0.12597, 14.016823], [-1.851751, 7.728944, 14.022874], [-3.935729, 7.68659, 17.599648], [-2.925984, 9.512751, 16.94811], [-2.928143, 9.513424, 14.682296], [6.779529, 0.168195, 15.756377], [0.309332, 7.64458, 15.868401], [8.943823, 0.08882, 17.599364], [1.46502, 9.474905, 14.020941], [5.632257, 9.547224, 17.601754], [11.031233, 0.135222, 14.034961], [4.620972, 7.724118, 14.017715], [2.533973, 7.686591, 17.595974], [3.547754, 9.512238, 16.94655], [3.548582, 9.51286, 14.679157]]}}, "run_times": ["HSE06 bands of a free sheet in our DFT code, on 12×12 k-points (3 atoms): 24 s on 16 vCPUs (Intel Xeon).", "HSE06 bands of a free sheet with spin–orbit coupling in our DFT code, on 12×12 k-points (3 atoms): 322 s on 16 vCPUs (AMD EPYC).", "r²SCAN bands of a free sheet with spin–orbit coupling in our DFT code, on 24×24 k-points (3 atoms): 55 s on 16 vCPUs (Intel Xeon).", "single point in r²SCAN+rVV10, in our DFT code (67 atoms): 47 s on 16 vCPUs (AMD EPYC).", "single point in r²SCAN+rVV10, in our DFT code, 2 runs (27 to 40 atoms): 32 s each on 8 vCPUs (AMD EPYC, Intel Xeon)."]}